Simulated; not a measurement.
{"material": "amorphous SiO₂/largely crystalline HfO₂ with an oxide layer of 75% Pa and 25% In", "family": "dipole layers between amorphous silica and largely crystalline hafnia", "design": {"dopant": "In", "codopant": "Pa", "share": 75}, "added_cations_1e14_per_cm2": {"In": 1.81, "Pa": 5.44}, "method": "Learned potentials made this structure. NEP89 quenched the two films, and PET-MAD relaxed them, and then, with every mass set to 25 u, melted the middle of the stack at 5000 K, held it at 3200 K for 4.5 ps, cooled it to 1400 K in 9 ps and then to 100 K, and relaxed it. r²SCAN at 500 eV (PAW, Γ point, dipole correction) then relaxed it for up to 12 steps, towards 0.12 eV/Å. Atoms tagged 0 stayed where the potentials put them, and those tagged 2 moved as one body. The undoped stacks' and crystalline oxides' values were calculated beforehand in the DFT code, with the same PAW files. A threshold shift is the vacuum step of a blank, which is the same stack with a layer of HfO₂, less this stack's.", "check_against_measurements": "This method missed its check: for six elements, differences between mean shifts were 0.32 V off, where 0.25 was allowed and predicting no change gives 0.44. That supports a large change's direction, and not its size. The other quantities are unchecked. No measured shift was compared for In. No measured shift was compared for Pa.", "limits": "There is no silicon channel, gate metal or fixed charge, and the layer was put at the interface by hand. The potentials have no explicit long-range electrostatics. PET-MAD's energies favour large dipoles more than r²SCAN's do, so it probably exaggerates differences between layers. The slab's free faces can set its gap. The melt's height is fixed by an assumed volume for each oxide, which the added thickness mostly repeats.", "note": "This is one small glass. Its step scatters from glass to glass by 0.6 to 1.2 V, depending on the layer, so only the mean of many is a prediction. A state's shares are as the DFT code divides it among the atoms, and another division would give other shares.", "zero_of_the_shifts": "The blank only adds HfO₂ to HfO₂, which should shift nothing, yet its vacuum step lies 0.26 ± 0.05 V from that of the stack with no layer, for an unknown cause. So the zero of these shifts is unsure by about that much, and those from the blank were mostly more negative than the measured ones. This layer's mean shift is negative from the blank and positive from the stack with no layer, so the calculation doesn't show which way it moves a threshold.", "threshold_shift_of_all_cells_V": {"mean": -0.176, "standard_error": 0.06, "cells": 127, "mean_from_the_stack_with_no_layer": 0.085}, "r2SCAN": {"vacuum_step_hafnia_less_silica_eV": -1.262, "slab_gap_eV": 2.326, "highest_filled_state_shares": {"O": 0.93, "Si": 0.0, "Hf": 0.03, "Pa": 0.04, "In": 0.0}, "lowest_empty_state_shares": {"O": 0.09, "Si": 0.0, "Hf": 0.0, "Pa": 0.89, "In": 0.01}, "threshold_shift_V": 0.286, "largest_force_left_eV_per_angstrom": 0.118, "dopants": {"In": {"effective_coordination_number": 4.93, "oxygen_bond_angstrom": 2.138, "share_of_its_oxygens_on_Si": 0.4, "share_of_its_oxygens_on_Hf": 0.7}, "Pa": {"effective_coordination_number": 5.14, "oxygen_bond_angstrom": 2.18, "share_of_its_oxygens_on_Si": 0.27, "share_of_its_oxygens_on_Hf": 0.58}}, "Si_O_Si_bridges": 42, "oxygens_on_one_Si": 12, "O_O_bonds": 0}, "structure_from_the_learned_potentials": {"cell_angstrom": [10.5, 10.5, 30.0], "elements": "O O O O O O Si O Si Si Si O O O O O Si Si Si O O O O O O Si Si Si O O O Si O O O O Si O O O O Si O O O O Si Si O O Si Si O O Si O O O O O Si Si Si Si O O O Si O O O Si O O Hf O O Hf O Hf O O O Hf O Hf O O O O Hf O Hf Hf Hf Hf O O O O O O Hf O O O Hf O Hf O O O O Hf O O Hf Hf O O O Hf O O Hf O Hf O O O Hf Hf O O O Hf Hf O O O O Hf O O O Pa O O In Pa Pa O O O In O O O O O Pa O Pa O O O Pa O O O", "tags": "10111001101101000101001001100010000101111001000010001111001111100101010121112212222122111221211121121122211112112222121221122112211122122111222111111111111111111111111111", "positions_angstrom": [[8.066, 2.63, 10.191], [5.072, 6.774, 6.736], [7.748, 10.236, 9.629], [9.446, 3.741, 12.183], [8.871, 10.498, 12.154], [7.881, 7.636, 6.399], [1.552, 8.604, 6.741], [3.868, 6.543, 10.865], [3.033, 5.492, 9.936], [4.148, 9.952, 6.574], [4.976, 10.37, 11.371], [6.888, 9.741, 13.86], [2.979, 3.093, 6.643], [0.156, 2.432, 17.063], [3.766, 5.393, 8.466], [9.77, 1.144, 8.831], [4.413, 2.364, 6.875], [4.19, 6.435, 12.445], [8.202, 1.289, 9.234], [4.02, 2.438, 12.847], [1.189, 4.68, 8.225], [5.832, 3.13, 6.567], [0.73, 10.251, 13.165], [2.469, 7.542, 7.606], [9.342, 5.638, 5.678], [7.286, 6.595, 12.015], [0.312, 9.964, 14.729], [9.357, 4.074, 6.124], [6.7, 7.83, 8.59], [0.802, 9.751, 7.605], [1.498, 6.17, 10.06], [0.252, 5.694, 9.086], [4.373, 0.968, 6.026], [9.897, 6.681, 8.086], [2.63, 5.498, 6.143], [5.45, 9.244, 10.317], [3.447, 0.871, 9.028], [6.29, 0.737, 11.813], [0.499, 10.145, 10.383], [3.199, 4.024, 10.627], [7.406, 5.136, 11.228], [7.42, 2.819, 6.847], [1.883, 1.278, 8.845], [8.226, 6.632, 13.29], [0.444, 3.66, 6.037], [4.423, 2.023, 8.463], [1.805, 4.212, 6.768], [0.62, 0.262, 8.844], [0.185, 8.291, 14.87], [3.784, 10.035, 8.166], [9.432, 7.019, 6.546], [6.34, 7.835, 7.013], [10.302, 2.978, 19.68], [9.654, 4.874, 9.912], [6.925, 8.821, 9.864], [5.751, 6.831, 12.677], [8.34, 2.939, 5.438], [7.462, 1.465, 7.78], [10.398, 8.165, 11.895], [3.795, 0.67, 10.598], [3.18, 3.654, 12.232], [8.604, 4.069, 10.844], [7.484, 0.462, 12.918], [3.541, 6.37, 7.191], [8.438, 3.956, 7.523], [7.569, 7.838, 10.993], [2.795, 9.296, 5.869], [0.193, 4.015, 13.183], [5.598, 9.187, 6.449], [0.254, 5.576, 13.711], [0.24, 7.899, 6.002], [10.335, 9.776, 11.838], [7.674, 3.011, 22.543], [10.401, 6.172, 16.625], [2.104, 6.79, 20.433], [10.273, 9.503, 18.188], [7.674, 10.012, 22.544], [3.836, 1.257, 23.04], [3.23, 6.878, 18.811], [1.17, 6.506, 24.136], [7.718, 1.259, 24.501], [10.202, 6.508, 22.742], [10.201, 3.008, 22.744], [4.745, 3.271, 19.908], [2.465, 4.757, 24.512], [1.171, 3.006, 24.136], [6.272, 7.786, 20.4], [8.918, 4.836, 20.902], [2.02, 4.691, 17.351], [7.718, 4.759, 24.499], [6.425, 3.006, 24.13], [1.251, 8.708, 20.418], [9.088, 4.758, 23.028], [1.638, 2.84, 20.602], [3.711, 5.808, 17.299], [6.844, 9.584, 20.578], [0.024, 1.257, 24.556], [1.293, 4.87, 20.279], [3.854, 4.95, 12.973], [5.278, 1.256, 24.562], [4.385, 1.523, 17.19], [2.78, 2.619, 15.446], [1.171, 10.006, 24.136], [0.024, 4.758, 24.558], [2.424, 6.51, 22.554], [5.602, 6.628, 16.834], [9.128, 6.365, 15.054], [6.456, 4.356, 20.412], [5.959, 0.589, 17.977], [10.2, 10.006, 22.745], [2.756, 2.711, 18.973], [3.708, 1.49, 20.958], [4.949, 10.007, 22.749], [6.424, 6.506, 24.129], [2.465, 1.26, 24.513], [5.277, 8.256, 24.561], [7.352, 6.095, 20.479], [9.088, 1.257, 23.028], [3.602, 8.252, 21.016], [2.423, 3.011, 22.553], [7.675, 6.511, 22.543], [6.992, 7.962, 17.518], [0.593, 6.834, 18.931], [2.466, 8.259, 24.51], [3.837, 8.256, 23.039], [8.843, 8.55, 20.886], [10.168, 9.941, 20.146], [5.278, 4.757, 24.561], [7.717, 8.258, 24.498], [3.737, 4.585, 20.961], [3.001, 10.074, 20.314], [8.219, 2.971, 20.137], [0.023, 8.256, 24.558], [4.949, 3.007, 22.749], [5.364, 4.084, 15.59], [6.425, 10.006, 24.13], [9.088, 8.257, 23.028], [8.265, 4.61, 15.629], [6.446, 1.961, 19.475], [1.168, 0.821, 20.464], [4.949, 6.506, 22.747], [3.836, 4.756, 23.04], [2.423, 10.013, 22.554], [2.767, 7.441, 16.282], [4.453, 9.557, 12.66], [8.845, 2.307, 15.644], [2.508, 10.077, 18.312], [7.026, 1.676, 16.566], [6.757, 4.716, 17.19], [5.079, 8.96, 14.57], [0.117, 4.759, 18.257], [9.512, 0.285, 15.205], [8.086, 7.764, 15.983], [7.473, 9.705, 18.661], [1.208, 7.381, 13.2], [1.596, 3.59, 12.543], [4.895, 4.371, 18.224], [10.372, 3.069, 14.443], [7.764, 6.347, 18.529], [4.246, 0.274, 14.886], [1.257, 8.313, 17.372], [5.72, 9.395, 16.634], [2.167, 1.6, 17.112], [1.496, 10.262, 15.815], [8.326, 3.691, 18.224], [8.818, 1.03, 20.818], [4.851, 2.311, 14.911], [3.257, 7.393, 13.383], [5.077, 10.166, 19.641], [7.528, 1.806, 13.841]]}, "structure_after_r2SCAN": {"cell_angstrom": [10.5, 10.5, 30.0], "elements": "O O O O O O Si O Si Si Si O O O O O Si Si Si O O O O O O Si Si Si O O O Si O O O O Si O O O O Si O O O O Si Si O O Si Si O O Si O O O O O Si Si Si Si O O O Si O O O Si O O Hf O O Hf O Hf O O O Hf O Hf O O O O Hf O Hf Hf Hf Hf O O O O O O Hf O O O Hf O Hf O O O O Hf O O Hf Hf O O O Hf O O Hf O Hf O O O Hf Hf O O O Hf Hf O O O O Hf O O O Pa O O In Pa Pa O O O In O O O O O Pa O Pa O O O Pa O O O", "tags": "10111001101101000101001001100010000101111001000010001111001111100101010121112212222122111221211121121122211112112222121221122112211122122111222111111111111111111111111111", "positions_angstrom": [[8.047, 2.627, 10.172], [5.072, 6.774, 6.736], [7.73, 10.23, 9.62], [9.497, 3.66, 12.104], [8.868, 10.38, 12.115], [7.881, 7.636, 6.399], [1.552, 8.604, 6.741], [3.927, 6.483, 10.816], [3.04, 5.45, 9.924], [4.148, 9.952, 6.574], [4.959, 10.335, 11.375], [6.848, 9.625, 13.818], [2.979, 3.093, 6.643], [0.294, 2.188, 16.877], [3.766, 5.393, 8.466], [9.77, 1.144, 8.831], [4.413, 2.364, 6.875], [4.21, 6.367, 12.393], [8.202, 1.289, 9.234], [4.155, 2.402, 12.747], [1.189, 4.68, 8.225], [5.832, 3.13, 6.567], [0.762, 10.125, 13.062], [2.469, 7.542, 7.606], [9.342, 5.638, 5.678], [7.31, 6.556, 12.006], [0.334, 9.811, 14.614], [9.357, 4.074, 6.124], [6.7, 7.83, 8.59], [0.802, 9.751, 7.605], [1.509, 6.137, 10.08], [0.252, 5.694, 9.086], [4.373, 0.968, 6.026], [9.897, 6.681, 8.086], [2.63, 5.498, 6.143], [5.433, 9.204, 10.328], [3.447, 0.871, 9.028], [6.295, 0.668, 11.814], [0.507, 10.095, 10.342], [3.211, 3.971, 10.578], [7.407, 5.099, 11.226], [7.42, 2.819, 6.847], [1.883, 1.278, 8.845], [8.281, 6.575, 13.253], [0.444, 3.66, 6.037], [4.423, 2.023, 8.463], [1.805, 4.212, 6.768], [0.62, 0.262, 8.844], [0.205, 8.15, 14.713], [3.784, 10.035, 8.166], [9.432, 7.019, 6.546], [6.34, 7.835, 7.013], [10.332, 2.731, 19.467], [9.641, 4.879, 9.89], [6.917, 8.81, 9.868], [5.767, 6.771, 12.688], [8.34, 2.939, 5.438], [7.462, 1.465, 7.78], [10.375, 8.063, 11.764], [3.802, 0.653, 10.59], [3.221, 3.569, 12.175], [8.61, 4.051, 10.82], [7.498, 0.339, 12.895], [3.541, 6.37, 7.191], [8.438, 3.956, 7.523], [7.549, 7.817, 10.996], [2.795, 9.296, 5.869], [0.245, 3.872, 13.112], [5.598, 9.187, 6.449], [0.339, 5.434, 13.625], [0.24, 7.899, 6.002], [10.33, 9.674, 11.765], [7.731, 2.744, 22.295], [10.619, 6.218, 16.493], [2.166, 6.539, 20.219], [10.381, 9.242, 17.954], [7.73, 9.746, 22.296], [3.892, 0.991, 22.792], [3.186, 6.713, 18.52], [1.227, 6.24, 23.887], [7.774, 0.993, 24.252], [10.259, 6.242, 22.493], [10.258, 2.742, 22.495], [4.767, 3.002, 19.613], [2.522, 4.49, 24.263], [1.227, 2.74, 23.888], [6.479, 7.557, 19.776], [8.996, 4.576, 20.638], [2.011, 4.544, 17.183], [7.774, 4.492, 24.25], [6.481, 2.739, 23.882], [1.353, 8.473, 20.154], [9.144, 4.491, 22.78], [1.651, 2.559, 20.382], [3.746, 5.601, 17.055], [6.948, 9.39, 20.321], [0.081, 0.99, 24.308], [1.345, 4.614, 20.027], [3.818, 4.901, 12.924], [5.335, 0.989, 24.313], [4.474, 1.432, 17.182], [3.039, 2.499, 15.329], [1.227, 9.739, 23.888], [0.08, 4.492, 24.309], [2.481, 6.244, 22.306], [5.667, 6.403, 16.753], [9.23, 6.299, 14.999], [6.514, 4.117, 20.109], [6.034, 0.366, 17.76], [10.257, 9.74, 22.497], [2.738, 2.512, 18.747], [3.751, 1.234, 20.699], [5.005, 9.74, 22.5], [6.481, 6.239, 23.881], [2.522, 0.994, 24.264], [5.334, 7.989, 24.313], [7.442, 5.821, 20.23], [9.144, 0.991, 22.78], [3.702, 7.974, 20.765], [2.479, 2.745, 22.305], [7.732, 6.244, 22.295], [7.015, 7.711, 17.529], [0.579, 6.589, 18.833], [2.522, 7.993, 24.262], [3.894, 7.99, 22.79], [8.912, 8.273, 20.654], [10.236, 9.669, 19.896], [5.334, 4.49, 24.313], [7.773, 7.992, 24.25], [3.808, 4.326, 20.703], [3.088, 9.813, 20.07], [8.27, 2.683, 19.896], [0.08, 7.989, 24.31], [5.005, 2.74, 22.5], [5.622, 3.925, 15.323], [6.481, 9.739, 23.882], [9.145, 7.99, 22.78], [8.513, 4.501, 15.595], [6.485, 1.69, 19.311], [1.214, 0.554, 20.217], [5.006, 6.239, 22.498], [3.892, 4.49, 22.792], [2.479, 9.746, 22.306], [2.938, 7.259, 16.007], [4.415, 9.558, 12.677], [8.951, 2.158, 15.628], [2.617, 9.862, 18.07], [7.003, 1.464, 16.334], [6.85, 4.516, 17.02], [5.045, 8.798, 14.524], [0.15, 4.621, 18.135], [9.546, 0.151, 15.081], [8.129, 7.581, 15.974], [7.622, 9.597, 18.461], [1.215, 7.237, 13.014], [1.645, 3.41, 12.48], [4.916, 4.146, 17.958], [10.402, 2.894, 14.337], [7.988, 5.974, 18.292], [4.33, 0.129, 14.967], [1.362, 8.04, 17.174], [5.75, 9.115, 16.564], [2.308, 1.377, 16.905], [1.548, 10.069, 15.667], [8.373, 3.273, 17.941], [8.845, 0.733, 20.572], [5.066, 2.138, 14.753], [3.261, 7.354, 13.27], [5.171, 9.893, 19.444], [7.576, 1.699, 13.788]]}, "run_times": ["melt and quench of 2 cells with the learned potential PET-MAD, 64 runs (170 atoms): 4,447 to 6,312 s each on 4 vCPUs (AMD EPYC).", "r²SCAN relaxation, 128 runs (170 atoms): 335 to 3,341 s each on 16 vCPUs (AMD EPYC, Intel Xeon).", "HSE06 single point, 4 runs (170 atoms): 583 to 734 s each on 16 vCPUs (AMD EPYC)."]}